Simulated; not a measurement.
{"material": "amorphous Ta₀.₈Ca₀.₂O₁.₆N₀.₄ on GaN", "family": "amorphous insulators on GaN and silicon carbide", "design": {"channel": "GaN", "host": "Ta", "guest": "Ca", "share": 0.2, "nitrogen": 0.2}, "what": "one periodic stack of amorphous Ta₀.₈Ca₀.₂O₁.₆N₀.₄ and GaN(0001), with two interfaces", "formula": "Ca7Ga120Ta28H18N136O62", "method": "Quenched from the melt with the learned potential PET-MAD, and partly relaxed in r²SCAN with the channel's inner planes held. The barriers use this stack's line-up, HSE06 edges for the channel, and dielectric-dependent PBE0 edges for the vibrating glass. The channel is two mirrored halves, whose backs are capped with hydrogen and face each other across a gap.", "check_against_measurements": {"summary": "Barriers for holes were compared with 18 photoemission values from three groups, mostly of simple oxides on GaN. A change of insulator within one group's values was 0.63 eV off, against 1.03 eV for predicting no change, but among the metal oxides alone it was hardly better than predicting no change. Barriers for electrons failed the same check (1.6 eV off, no better than no change), and oxynitrides, the interface's own dipole and the other properties are unchecked.", "properties": {"barrier for holes": {"bar": "missed, with an error in a change of 0.63 eV, where 0.5 was allowed and predicting no change gives 1.03", "least_change_taken_as_resolved": "0.65 eV"}}, "failed": {"barrier for electrons": "an error in a change of 1.63 eV, against a bar of 0.50 and 1.60 for predicting no change"}}, "known_limit": "Against 12 measured cases on GaN and SiC, ten of this method's conduction edges were within about 0.8 eV, as often high as low. MgO's was about 3 eV too low, and that of an oxide of Al and Ti 1.5 eV too high. So a change in the barrier for electrons between insulators was no better than predicting none.", "caveats": ["By our own rule, a cell is partly crystallised if its cations' strongest Bragg peak is over half a perfect crystal's. Glassy ones have 0.15 to 0.4 of it, and some lie between.", "The hybrid's gaps of these glasses can miss those of real films by about 2 eV either way. Silica's is 9.9 eV against a measured 8.9 (Afanas'ev and Stesmans, 2000), and MgO's barriers on GaN are 2.3 eV for holes and 0.1 for electrons, against a measured 1.2 and 2.8 (Supardan and colleagues, 2019)."], "against_photoemission": "This very pair wasn't compared. In the check's Ta₂O₅ on GaN, the insulator's conduction edge over the channel's valence edge is 0.78 eV above one group's measured value, and the barrier for holes is 0.44 eV above one group's measured value. Nitrogen moves the valence edge, and this design may miss by another amount.", "quench_ps": 13.8, "partly_crystallised": false, "strongest_bragg_peak_of_the_cations": 0.241, "barriers_ev": {"electrons": 1.366, "holes": -0.104}, "r2scan_gap_at_one_k_point_ev": 1.604, "largest_force_left_ev_angstrom": 0.112, "structure_from_learned_potential": {"lattice_angstrom": [[9.567, 5.524, 0.0], [-9.567, 5.524, 0.0], [0.0, 0.0, 47.082]], "sites_fractional": [["Ga", 0.9984, 0.5006, 0.5934], ["Ga", 0.1632, 0.8333, 0.5903], ["Ga", 0.0079, 0.0049, 0.597], ["Ga", 0.1691, 0.3333, 0.5988], ["Ga", 0.3368, 0.6667, 0.595], ["Ga", 0.3333, 0.1719, 0.5958], ["Ga", 0.5142, 0.4954, 0.5958], ["Ga", 0.6728, 0.839, 0.597], ["Ga", 0.4969, 0.9977, 0.5981], ["Ga", 0.66, 0.3465, 0.5951], ["Ga", 0.8315, 0.664, 0.5987], ["Ga", 0.8333, 0.1722, 0.5938], ["N", 0.1693, 0.6688, 0.5816], ["N", 0.3323, 0.0014, 0.5836], ["N", 0.1682, 0.1717, 0.582], ["N", 0.341, 0.4997, 0.5844], ["N", 0.5033, 0.8356, 0.5832], ["N", 0.4919, 0.326, 0.5783], ["N", 0.6717, 0.6734, 0.5831], ["N", 0.8391, 0.0055, 0.5832], ["N", 0.6599, 0.1703, 0.584], ["N", 0.8344, 0.503, 0.5817], ["N", 0.998, 0.8342, 0.5815], ["N", 0.0049, 0.3362, 0.5819], ["Ga", 0.1671, 0.6663, 0.5398], ["Ga", 0.3349, 0.0021, 0.5408], ["Ga", 0.167, 0.1677, 0.541], ["Ga", 0.3344, 0.4985, 0.5418], ["Ga", 0.5011, 0.8339, 0.5412], ["Ga", 0.4988, 0.3325, 0.5389], ["Ga", 0.6677, 0.6677, 0.5414], ["Ga", 0.8345, 0.0002, 0.5412], ["Ga", 0.6648, 0.1674, 0.5414], ["Ga", 0.833, 0.5009, 0.5406], ["Ga", 0.998, 0.8333, 0.5403], ["Ga", 0.0016, 0.3334, 0.5406], ["N", 0.0, 0.5, 0.5272], ["N", 0.1667, 0.8333, 0.5272], ["N", 0.0, 0.0, 0.5272], ["N", 0.1667, 0.3333, 0.5272], ["N", 0.3333, 0.6667, 0.5272], ["N", 0.3333, 0.1667, 0.5272], ["N", 0.5, 0.5, 0.5272], ["N", 0.6667, 0.8333, 0.5272], ["N", 0.5, 0.0, 0.5272], ["N", 0.6667, 0.3333, 0.5272], ["N", 0.8333, 0.6667, 0.5272], ["N", 0.8333, 0.1667, 0.5272], ["Ga", 0.0, 0.5, 0.4856], ["Ga", 0.1667, 0.8333, 0.4856], ["Ga", 0.0, 0.0, 0.4856], ["Ga", 0.1667, 0.3333, 0.4856], ["Ga", 0.3333, 0.6667, 0.4856], ["Ga", 0.3333, 0.1667, 0.4856], ["Ga", 0.5, 0.5, 0.4856], ["Ga", 0.6667, 0.8333, 0.4856], ["Ga", 0.5, 0.0, 0.4856], ["Ga", 0.6667, 0.3333, 0.4856], ["Ga", 0.8333, 0.6667, 0.4856], ["Ga", 0.8333, 0.1667, 0.4856], ["N", 0.1667, 0.6667, 0.472], ["N", 0.3333, 1.0, 0.472], ["N", 0.1667, 0.1667, 0.472], ["N", 0.3333, 0.5, 0.472], ["N", 0.5, 0.8333, 0.472], ["N", 0.5, 0.3333, 0.472], ["N", 0.6667, 0.6667, 0.472], ["N", 0.8333, 1.0, 0.472], ["N", 0.6667, 0.1667, 0.472], ["N", 0.8333, 0.5, 0.472], ["N", 0.0, 0.8333, 0.472], ["N", 1.0, 0.3333, 0.472], ["Ga", 0.1667, 0.6667, 0.4304], ["Ga", 0.3333, 1.0, 0.4304], ["Ga", 0.1667, 0.1667, 0.4304], ["Ga", 0.3333, 0.5, 0.4304], ["Ga", 0.5, 0.8333, 0.4304], ["Ga", 0.5, 0.3333, 0.4304], ["Ga", 0.6667, 0.6667, 0.4304], ["Ga", 0.8333, 1.0, 0.4304], ["Ga", 0.6667, 0.1667, 0.4304], ["Ga", 0.8333, 0.5, 0.4304], ["Ga", 0.0, 0.8333, 0.4304], ["Ga", 1.0, 0.3333, 0.4304], ["N", 0.0, 0.5, 0.4168], ["N", 0.1667, 0.8333, 0.4168], ["N", 0.0, 0.0, 0.4168], ["N", 0.1667, 0.3333, 0.4168], ["N", 0.3333, 0.6667, 0.4168], ["N", 0.3333, 0.1667, 0.4168], ["N", 0.5, 0.5, 0.4168], ["N", 0.6667, 0.8333, 0.4168], ["N", 0.5, 0.0, 0.4168], ["N", 0.6667, 0.3333, 0.4168], ["N", 0.8333, 0.6667, 0.4168], ["N", 0.8333, 0.1667, 0.4168], ["Ga", 0.0, 0.5, 0.3753], ["Ga", 0.1667, 0.8333, 0.3753], ["Ga", 0.0, 0.0, 0.3753], ["Ga", 0.1667, 0.3333, 0.3753], ["Ga", 0.3333, 0.6667, 0.3753], ["Ga", 0.3333, 0.1667, 0.3753], ["Ga", 0.5, 0.5, 0.3753], ["Ga", 0.6667, 0.8333, 0.3753], ["Ga", 0.5, 0.0, 0.3753], ["Ga", 0.6667, 0.3333, 0.3753], ["Ga", 0.8333, 0.6667, 0.3753], ["Ga", 0.8333, 0.1667, 0.3753], ["N", 0.1667, 0.6667, 0.3617], ["N", 0.3333, 1.0, 0.3617], ["N", 0.1667, 0.1667, 0.3617], ["N", 0.3333, 0.5, 0.3617], ["N", 0.5, 0.8333, 0.3617], ["N", 0.5, 0.3333, 0.3617], ["N", 0.6667, 0.6667, 0.3617], ["N", 0.8333, 1.0, 0.3617], ["N", 0.6667, 0.1667, 0.3617], ["N", 0.8333, 0.5, 0.3617], ["N", 0.0, 0.8333, 0.3617], ["N", 1.0, 0.3333, 0.3617], ["H", 0.3333, 1.0, 0.34], ["H", 0.1667, 0.1667, 0.34], ["H", 0.3333, 0.5, 0.34], ["H", 0.5, 0.8333, 0.34], ["H", 0.6667, 0.6667, 0.34], ["H", 0.6667, 0.1667, 0.34], ["H", 0.8333, 0.5, 0.34], ["H", 0.0, 0.8333, 0.34], ["H", 1.0, 0.3333, 0.34], ["Ga", 0.9996, 0.4936, 0.9992], ["Ga", 0.1712, 0.8358, 0.9994], ["Ga", 0.9949, 0.9973, 0.9998], ["Ga", 0.1665, 0.3302, 0.0009], ["Ga", 0.3342, 0.6674, 0.9988], ["Ga", 0.3339, 0.165, 0.001], ["Ga", 0.4953, 0.4944, 0.9996], ["Ga", 0.6642, 0.8351, 0.0016], ["Ga", 0.4995, 0.0007, 0.9997], ["Ga", 0.6655, 0.331, 0.0011], ["Ga", 0.8334, 0.666, 0.0072], ["Ga", 0.8315, 0.1622, 0.0006], ["N", 0.1644, 0.6642, 0.0121], ["N", 0.3337, 0.9995, 0.0146], ["N", 0.1645, 0.1617, 0.0132], ["N", 0.3326, 0.5003, 0.0131], ["N", 0.4967, 0.8325, 0.0144], ["N", 0.4998, 0.3324, 0.0146], ["N", 0.664, 0.6644, 0.0128], ["N", 0.8315, 0.9978, 0.0151], ["N", 0.6671, 0.1661, 0.0136], ["N", 0.8351, 0.4988, 0.0134], ["N", 0.0016, 0.833, 0.0133], ["N", 0.9984, 0.3295, 0.0141], ["Ga", 0.1668, 0.6664, 0.0544], ["Ga", 0.334, 0.0001, 0.0554], ["Ga", 0.1666, 0.1661, 0.055], ["Ga", 0.3331, 0.5006, 0.0549], ["Ga", 0.4988, 0.8333, 0.0553], ["Ga", 0.4997, 0.333, 0.0555], ["Ga", 0.6644, 0.6663, 0.0558], ["Ga", 0.8334, 0.0003, 0.0558], ["Ga", 0.6665, 0.1657, 0.0552], ["Ga", 0.834, 0.4981, 0.0559], ["Ga", 0.0026, 0.8355, 0.0557], ["Ga", 0.9997, 0.3326, 0.0553], ["N", 0.0, 0.5, 0.0688], ["N", 0.1667, 0.8333, 0.0688], ["N", 0.0, 0.0, 0.0688], ["N", 0.1667, 0.3333, 0.0688], ["N", 0.3333, 0.6667, 0.0688], ["N", 0.3333, 0.1667, 0.0688], ["N", 0.5, 0.5, 0.0688], ["N", 0.6667, 0.8333, 0.0688], ["N", 0.5, 0.0, 0.0688], ["N", 0.6667, 0.3333, 0.0688], ["N", 0.8333, 0.6667, 0.0688], ["N", 0.8333, 0.1667, 0.0688], ["Ga", 0.0, 0.5, 0.1103], ["Ga", 0.1667, 0.8333, 0.1103], ["Ga", 0.0, 0.0, 0.1103], ["Ga", 0.1667, 0.3333, 0.1103], ["Ga", 0.3333, 0.6667, 0.1103], ["Ga", 0.3333, 0.1667, 0.1103], ["Ga", 0.5, 0.5, 0.1103], ["Ga", 0.6667, 0.8333, 0.1103], ["Ga", 0.5, 0.0, 0.1103], ["Ga", 0.6667, 0.3333, 0.1103], ["Ga", 0.8333, 0.6667, 0.1103], ["Ga", 0.8333, 0.1667, 0.1103], ["N", 0.1667, 0.6667, 0.1239], ["N", 0.3333, 1.0, 0.1239], ["N", 0.1667, 0.1667, 0.1239], ["N", 0.3333, 0.5, 0.1239], ["N", 0.5, 0.8333, 0.1239], ["N", 0.5, 0.3333, 0.1239], ["N", 0.6667, 0.6667, 0.1239], ["N", 0.8333, 1.0, 0.1239], ["N", 0.6667, 0.1667, 0.1239], ["N", 0.8333, 0.5, 0.1239], ["N", 0.0, 0.8333, 0.1239], ["N", 1.0, 0.3333, 0.1239], ["Ga", 0.1667, 0.6667, 0.1655], ["Ga", 0.3333, 1.0, 0.1655], ["Ga", 0.1667, 0.1667, 0.1655], ["Ga", 0.3333, 0.5, 0.1655], ["Ga", 0.5, 0.8333, 0.1655], ["Ga", 0.5, 0.3333, 0.1655], ["Ga", 0.6667, 0.6667, 0.1655], ["Ga", 0.8333, 1.0, 0.1655], ["Ga", 0.6667, 0.1667, 0.1655], ["Ga", 0.8333, 0.5, 0.1655], ["Ga", 0.0, 0.8333, 0.1655], ["Ga", 1.0, 0.3333, 0.1655], ["N", 0.0, 0.5, 0.1791], ["N", 0.1667, 0.8333, 0.1791], ["N", 0.0, 0.0, 0.1791], ["N", 0.1667, 0.3333, 0.1791], ["N", 0.3333, 0.6667, 0.1791], ["N", 0.3333, 0.1667, 0.1791], ["N", 0.5, 0.5, 0.1791], ["N", 0.6667, 0.8333, 0.1791], ["N", 0.5, 0.0, 0.1791], ["N", 0.6667, 0.3333, 0.1791], ["N", 0.8333, 0.6667, 0.1791], ["N", 0.8333, 0.1667, 0.1791], ["Ga", 0.0, 0.5, 0.2207], ["Ga", 0.1667, 0.8333, 0.2207], ["Ga", 0.0, 0.0, 0.2207], ["Ga", 0.1667, 0.3333, 0.2207], ["Ga", 0.3333, 0.6667, 0.2207], ["Ga", 0.3333, 0.1667, 0.2207], ["Ga", 0.5, 0.5, 0.2207], ["Ga", 0.6667, 0.8333, 0.2207], ["Ga", 0.5, 0.0, 0.2207], ["Ga", 0.6667, 0.3333, 0.2207], ["Ga", 0.8333, 0.6667, 0.2207], ["Ga", 0.8333, 0.1667, 0.2207], ["N", 0.1667, 0.6667, 0.2342], ["N", 0.3333, 1.0, 0.2342], ["N", 0.1667, 0.1667, 0.2342], ["N", 0.3333, 0.5, 0.2342], ["N", 0.5, 0.8333, 0.2342], ["N", 0.5, 0.3333, 0.2342], ["N", 0.6667, 0.6667, 0.2342], ["N", 0.8333, 1.0, 0.2342], ["N", 0.6667, 0.1667, 0.2342], ["N", 0.8333, 0.5, 0.2342], ["N", 0.0, 0.8333, 0.2342], ["N", 1.0, 0.3333, 0.2342], ["H", 0.3333, 1.0, 0.2559], ["H", 0.1667, 0.1667, 0.2559], ["H", 0.3333, 0.5, 0.2559], ["H", 0.5, 0.8333, 0.2559], ["H", 0.6667, 0.6667, 0.2559], ["H", 0.6667, 0.1667, 0.2559], ["H", 0.8333, 0.5, 0.2559], ["H", 0.0, 0.8333, 0.2559], ["H", 1.0, 0.3333, 0.2559], ["N", 0.6902, 0.8529, 0.719], ["O", 0.0535, 0.5125, 0.7468], ["O", 0.8915, 0.0886, 0.676], ["O", 0.5284, 0.4584, 0.856], ["O", 0.1616, 0.6261, 0.8655], ["O", 0.8077, 0.0007, 0.8549], ["Ta", 0.3303, 0.2185, 0.7832], ["O", 0.1567, 0.1779, 0.8029], ["O", 0.694, 0.8663, 0.6359], ["O", 0.3964, 0.2589, 0.6846], ["O", 0.3567, 0.1675, 0.9619], ["O", 0.9591, 0.9212, 0.7392], ["Ta", 0.5347, 0.3512, 0.9399], ["O", 0.6631, 0.5091, 0.6852], ["O", 0.845, 0.8473, 0.9119], ["Ca", 0.7946, 0.0477, 0.7591], ["Ta", 0.7179, 0.4892, 0.7715], ["O", 0.5068, 0.7895, 0.678], ["Ca", 0.627, 0.6652, 0.8881], ["Ta", 0.2089, 0.1855, 0.6627], ["O", 0.6608, 0.0524, 0.6872], ["O", 0.7031, 0.6155, 0.7432], ["O", 0.6292, 0.4718, 0.9107], ["Ta", 0.024, 0.3247, 0.9392], ["O", 0.6536, 0.855, 0.9631], ["Ta", 0.7162, 0.9062, 0.6747], ["O", 0.4536, 0.9477, 0.6364], ["Ta", 0.813, 0.7707, 0.7206], ["Ta", 0.5582, 0.3549, 0.6597], ["N", 0.0671, 0.4246, 0.8049], ["N", 0.489, 0.9977, 0.9596], ["O", 0.7864, 0.1257, 0.8054], ["N", 0.1515, 0.3178, 0.8582], ["Ta", 0.243, 0.5164, 0.8755], ["O", 0.2241, 0.6092, 0.6844], ["Ta", 0.103, 0.1188, 0.7233], ["O", 0.9972, 0.4656, 0.9602], ["O", 0.157, 0.3197, 0.9619], ["Ta", 0.6859, 0.9205, 0.8229], ["N", 0.5091, 0.9053, 0.8146], ["O", 0.9217, 0.6728, 0.7024], ["N", 0.2664, 0.1736, 0.7455], ["Ta", 0.1381, 0.4869, 0.6535], ["O", 0.882, 0.2602, 0.8582], ["Ca", 0.6062, 0.322, 0.8728], ["O", 0.1765, 0.8216, 0.655], ["Ta", 0.3303, 0.0128, 0.9358], ["O", 0.2366, 0.7424, 0.7814], ["Ta", 0.8068, 0.2875, 0.8233], ["O", 0.0396, 0.6854, 0.8199], ["Ta", 0.0037, 0.8796, 0.8916], ["O", 0.4083, 0.615, 0.8952], ["N", 0.3782, 0.4101, 0.7971], ["O", 0.0008, 0.1918, 0.7399], ["Ta", 0.3436, 0.8133, 0.6635], ["O", 0.3533, 0.0593, 0.7938], ["O", 0.3368, 0.5475, 0.8359], ["Ca", 0.9053, 0.7841, 0.8048], ["O", 0.9187, 0.7662, 0.857], ["O", 0.7697, 0.8843, 0.7926], ["Ta", 0.9939, 0.633, 0.8573], ["O", 0.6472, 0.9177, 0.914], ["O", 0.0246, 0.7133, 0.8974], ["O", 0.2972, 0.6493, 0.6341], ["N", 0.6212, 0.4567, 0.6246], ["O", 0.4854, 0.464, 0.9613], ["Ta", 0.4031, 0.9182, 0.7855], ["Ta", 0.4865, 0.8517, 0.9387], ["O", 0.7435, 0.391, 0.7299], ["O", 0.8403, 0.8252, 0.6794], ["O", 0.1738, 0.2779, 0.6957], ["O", 0.837, 0.4618, 0.8546], ["O", 0.0516, 0.0369, 0.8693], ["O", 0.9566, 0.3961, 0.6847], ["O", 0.3744, 0.8984, 0.6999], ["Ta", 0.0244, 0.8625, 0.6594], ["O", 0.9439, 0.9674, 0.9623], ["Ca", 0.191, 0.4641, 0.7238], ["O", 0.904, 0.7173, 0.6345], ["Ca", 0.1429, 0.6598, 0.9304], ["N", 0.1664, 0.3349, 0.6406], ["O", 0.6289, 0.2224, 0.8336], ["Ta", 0.9694, 0.1604, 0.872], ["N", 0.1264, 0.0219, 0.6886], ["O", 0.8421, 0.1521, 0.9612], ["O", 0.0077, 0.5054, 0.6325], ["O", 0.1733, 0.9814, 0.9129], ["Ca", 0.4799, 0.1751, 0.7245], ["Ta", 0.8149, 0.2113, 0.6698], ["O", 0.8245, 0.4074, 0.7909], ["O", 0.8179, 0.1969, 0.6318], ["Ta", 0.0505, 0.5721, 0.7821], ["Ta", 0.4956, 0.8379, 0.7215], ["O", 0.3514, 0.8651, 0.9147], ["O", 0.3874, 0.6687, 0.7358], ["N", 0.0706, 0.0175, 0.6351], ["N", 0.9435, 0.1508, 0.9128], ["O", 0.5355, 0.3152, 0.7683], ["O", 0.4645, 0.1842, 0.9141], ["N", 0.522, 0.9723, 0.752], ["O", 0.3502, 0.6891, 0.9594], ["N", 0.684, 0.57, 0.8029], ["Ta", 0.815, 0.4759, 0.6965], ["Ta", 0.5208, 0.5448, 0.8239], ["O", 0.9228, 0.6425, 0.7702], ["O", 0.6147, 0.7352, 0.8402], ["O", 0.6699, 0.3484, 0.9622], ["O", 0.3618, 0.2135, 0.6348], ["Ta", 0.1931, 0.3645, 0.8171], ["Ta", 0.8202, 0.9868, 0.9374], ["N", 0.1209, 0.4476, 0.9098], ["O", 0.1894, 0.8614, 0.9608], ["N", 0.6889, 0.2996, 0.671]]}, "structure_after_r2scan": {"lattice_angstrom": [[9.567, 5.524, 0.0], [-9.567, 5.524, 0.0], [0.0, 0.0, 47.082]], "sites_fractional": [["Ga", 0.9982, 0.4993, 0.5934], ["Ga", 0.1618, 0.832, 0.5916], ["Ga", 0.0078, 0.0031, 0.5977], ["Ga", 0.1672, 0.3316, 0.5986], ["Ga", 0.3354, 0.6652, 0.5952], ["Ga", 0.3326, 0.171, 0.5958], ["Ga", 0.5125, 0.4942, 0.5959], ["Ga", 0.6718, 0.8382, 0.5969], ["Ga", 0.4951, 0.9955, 0.5982], ["Ga", 0.6591, 0.3454, 0.5955], ["Ga", 0.8285, 0.6615, 0.5994], ["Ga", 0.8316, 0.1705, 0.5939], ["N", 0.1687, 0.6683, 0.5817], ["N", 0.331, 0.0001, 0.5837], ["N", 0.1674, 0.1703, 0.5821], ["N", 0.3395, 0.4985, 0.5843], ["N", 0.5019, 0.834, 0.5831], ["N", 0.4915, 0.3253, 0.5783], ["N", 0.6705, 0.6724, 0.583], ["N", 0.8389, 0.0049, 0.5832], ["N", 0.6583, 0.1686, 0.5839], ["N", 0.8339, 0.5019, 0.5819], ["N", 0.9968, 0.8325, 0.5818], ["N", 0.0033, 0.3345, 0.5818], ["Ga", 0.1671, 0.6667, 0.5401], ["Ga", 0.3343, 0.0017, 0.5411], ["Ga", 0.1668, 0.1676, 0.5412], ["Ga", 0.3343, 0.4984, 0.5419], ["Ga", 0.5009, 0.8337, 0.5413], ["Ga", 0.4988, 0.3324, 0.539], ["Ga", 0.6677, 0.6677, 0.5415], ["Ga", 0.8348, 0.0003, 0.5414], ["Ga", 0.6644, 0.1673, 0.5416], ["Ga", 0.8329, 0.5009, 0.5408], ["Ga", 0.998, 0.8332, 0.5408], ["Ga", 0.0014, 0.3331, 0.5407], ["N", 0.0, 0.5, 0.5272], ["N", 0.1667, 0.8333, 0.5272], ["N", 0.0, 0.0, 0.5272], ["N", 0.1667, 0.3333, 0.5272], ["N", 0.3333, 0.6667, 0.5272], ["N", 0.3333, 0.1667, 0.5272], ["N", 0.5, 0.5, 0.5272], ["N", 0.6667, 0.8333, 0.5272], ["N", 0.5, 0.0, 0.5272], ["N", 0.6667, 0.3333, 0.5272], ["N", 0.8333, 0.6667, 0.5272], ["N", 0.8333, 0.1667, 0.5272], ["Ga", 0.0, 0.5, 0.4856], ["Ga", 0.1667, 0.8333, 0.4856], ["Ga", 0.0, 0.0, 0.4856], ["Ga", 0.1667, 0.3333, 0.4856], ["Ga", 0.3333, 0.6667, 0.4856], ["Ga", 0.3333, 0.1667, 0.4856], ["Ga", 0.5, 0.5, 0.4856], ["Ga", 0.6667, 0.8333, 0.4856], ["Ga", 0.5, 0.0, 0.4856], ["Ga", 0.6667, 0.3333, 0.4856], ["Ga", 0.8333, 0.6667, 0.4856], ["Ga", 0.8333, 0.1667, 0.4856], ["N", 0.1667, 0.6667, 0.472], ["N", 0.3333, 1.0, 0.472], ["N", 0.1667, 0.1667, 0.472], ["N", 0.3333, 0.5, 0.472], ["N", 0.5, 0.8333, 0.472], ["N", 0.5, 0.3333, 0.472], ["N", 0.6667, 0.6667, 0.472], ["N", 0.8333, 1.0, 0.472], ["N", 0.6667, 0.1667, 0.472], ["N", 0.8333, 0.5, 0.472], ["N", 0.0, 0.8333, 0.472], ["N", 1.0, 0.3333, 0.472], ["Ga", 0.1667, 0.6667, 0.4304], ["Ga", 0.3333, 1.0, 0.4304], ["Ga", 0.1667, 0.1667, 0.4304], ["Ga", 0.3333, 0.5, 0.4304], ["Ga", 0.5, 0.8333, 0.4304], ["Ga", 0.5, 0.3333, 0.4304], ["Ga", 0.6667, 0.6667, 0.4304], ["Ga", 0.8333, 1.0, 0.4304], ["Ga", 0.6667, 0.1667, 0.4304], ["Ga", 0.8333, 0.5, 0.4304], ["Ga", 0.0, 0.8333, 0.4304], ["Ga", 1.0, 0.3333, 0.4304], ["N", 0.0, 0.5, 0.4168], ["N", 0.1667, 0.8333, 0.4168], ["N", 0.0, 0.0, 0.4168], ["N", 0.1667, 0.3333, 0.4168], ["N", 0.3333, 0.6667, 0.4168], ["N", 0.3333, 0.1667, 0.4168], ["N", 0.5, 0.5, 0.4168], ["N", 0.6667, 0.8333, 0.4168], ["N", 0.5, 0.0, 0.4168], ["N", 0.6667, 0.3333, 0.4168], ["N", 0.8333, 0.6667, 0.4168], ["N", 0.8333, 0.1667, 0.4168], ["Ga", 0.0, 0.5, 0.3753], ["Ga", 0.1667, 0.8333, 0.3753], ["Ga", 0.0, 0.0, 0.3753], ["Ga", 0.1667, 0.3333, 0.3753], ["Ga", 0.3333, 0.6667, 0.3753], ["Ga", 0.3333, 0.1667, 0.3753], ["Ga", 0.5, 0.5, 0.3753], ["Ga", 0.6667, 0.8333, 0.3753], ["Ga", 0.5, 0.0, 0.3753], ["Ga", 0.6667, 0.3333, 0.3753], ["Ga", 0.8333, 0.6667, 0.3753], ["Ga", 0.8333, 0.1667, 0.3753], ["N", 0.1667, 0.6667, 0.3617], ["N", 0.3333, 1.0, 0.3617], ["N", 0.1667, 0.1667, 0.3617], ["N", 0.3333, 0.5, 0.3617], ["N", 0.5, 0.8333, 0.3617], ["N", 0.5, 0.3333, 0.3617], ["N", 0.6667, 0.6667, 0.3617], ["N", 0.8333, 1.0, 0.3617], ["N", 0.6667, 0.1667, 0.3617], ["N", 0.8333, 0.5, 0.3617], ["N", 0.0, 0.8333, 0.3617], ["N", 1.0, 0.3333, 0.3617], ["H", 0.3333, 1.0, 0.34], ["H", 0.1667, 0.1667, 0.34], ["H", 0.3333, 0.5, 0.34], ["H", 0.5, 0.8333, 0.34], ["H", 0.6667, 0.6667, 0.34], ["H", 0.6667, 0.1667, 0.34], ["H", 0.8333, 0.5, 0.34], ["H", 0.0, 0.8333, 0.34], ["H", 1.0, 0.3333, 0.34], ["Ga", 0.0001, 0.4944, 0.999], ["Ga", 0.1723, 0.837, 0.9988], ["Ga", 0.9949, 0.9974, 0.9992], ["Ga", 0.1669, 0.3302, 0.0003], ["Ga", 0.3345, 0.6672, 0.9987], ["Ga", 0.335, 0.1652, 0.0006], ["Ga", 0.4953, 0.4944, 0.9996], ["Ga", 0.6645, 0.8355, 0.0011], ["Ga", 0.5003, 0.0002, 0.9987], ["Ga", 0.6663, 0.3318, 0.0009], ["Ga", 0.8338, 0.6667, 0.0065], ["Ga", 0.8321, 0.1627, 0.0003], ["N", 0.1652, 0.6651, 0.0121], ["N", 0.3353, 0.0001, 0.0143], ["N", 0.1652, 0.1618, 0.013], ["N", 0.3325, 0.4999, 0.0131], ["N", 0.4973, 0.8326, 0.0143], ["N", 0.5005, 0.3324, 0.0146], ["N", 0.6643, 0.6649, 0.0129], ["N", 0.8318, 0.998, 0.015], ["N", 0.6674, 0.1664, 0.0134], ["N", 0.8357, 0.4997, 0.0135], ["N", 0.0025, 0.8336, 0.0132], ["N", 0.9994, 0.3302, 0.014], ["Ga", 0.1669, 0.6667, 0.0541], ["Ga", 0.3343, 0.0002, 0.055], ["Ga", 0.1666, 0.1661, 0.0547], ["Ga", 0.3329, 0.5005, 0.0547], ["Ga", 0.4989, 0.8336, 0.055], ["Ga", 0.4997, 0.3329, 0.0554], ["Ga", 0.6645, 0.6665, 0.0555], ["Ga", 0.8334, 0.0003, 0.0555], ["Ga", 0.6663, 0.1656, 0.0548], ["Ga", 0.834, 0.4983, 0.0557], ["Ga", 0.0027, 0.8356, 0.0554], ["Ga", 0.9998, 0.3326, 0.055], ["N", 0.0, 0.5, 0.0688], ["N", 0.1667, 0.8333, 0.0688], ["N", 0.0, 0.0, 0.0688], ["N", 0.1667, 0.3333, 0.0688], ["N", 0.3333, 0.6667, 0.0688], ["N", 0.3333, 0.1667, 0.0688], ["N", 0.5, 0.5, 0.0688], ["N", 0.6667, 0.8333, 0.0688], ["N", 0.5, 0.0, 0.0688], ["N", 0.6667, 0.3333, 0.0688], ["N", 0.8333, 0.6667, 0.0688], ["N", 0.8333, 0.1667, 0.0688], ["Ga", 0.0, 0.5, 0.1103], ["Ga", 0.1667, 0.8333, 0.1103], ["Ga", 0.0, 0.0, 0.1103], ["Ga", 0.1667, 0.3333, 0.1103], ["Ga", 0.3333, 0.6667, 0.1103], ["Ga", 0.3333, 0.1667, 0.1103], ["Ga", 0.5, 0.5, 0.1103], ["Ga", 0.6667, 0.8333, 0.1103], ["Ga", 0.5, 0.0, 0.1103], ["Ga", 0.6667, 0.3333, 0.1103], ["Ga", 0.8333, 0.6667, 0.1103], ["Ga", 0.8333, 0.1667, 0.1103], ["N", 0.1667, 0.6667, 0.1239], ["N", 0.3333, 1.0, 0.1239], ["N", 0.1667, 0.1667, 0.1239], ["N", 0.3333, 0.5, 0.1239], ["N", 0.5, 0.8333, 0.1239], ["N", 0.5, 0.3333, 0.1239], ["N", 0.6667, 0.6667, 0.1239], ["N", 0.8333, 1.0, 0.1239], ["N", 0.6667, 0.1667, 0.1239], ["N", 0.8333, 0.5, 0.1239], ["N", 0.0, 0.8333, 0.1239], ["N", 1.0, 0.3333, 0.1239], ["Ga", 0.1667, 0.6667, 0.1655], ["Ga", 0.3333, 1.0, 0.1655], ["Ga", 0.1667, 0.1667, 0.1655], ["Ga", 0.3333, 0.5, 0.1655], ["Ga", 0.5, 0.8333, 0.1655], ["Ga", 0.5, 0.3333, 0.1655], ["Ga", 0.6667, 0.6667, 0.1655], ["Ga", 0.8333, 1.0, 0.1655], ["Ga", 0.6667, 0.1667, 0.1655], ["Ga", 0.8333, 0.5, 0.1655], ["Ga", 0.0, 0.8333, 0.1655], ["Ga", 1.0, 0.3333, 0.1655], ["N", 0.0, 0.5, 0.1791], ["N", 0.1667, 0.8333, 0.1791], ["N", 0.0, 0.0, 0.1791], ["N", 0.1667, 0.3333, 0.1791], ["N", 0.3333, 0.6667, 0.1791], ["N", 0.3333, 0.1667, 0.1791], ["N", 0.5, 0.5, 0.1791], ["N", 0.6667, 0.8333, 0.1791], ["N", 0.5, 0.0, 0.1791], ["N", 0.6667, 0.3333, 0.1791], ["N", 0.8333, 0.6667, 0.1791], ["N", 0.8333, 0.1667, 0.1791], ["Ga", 0.0, 0.5, 0.2207], ["Ga", 0.1667, 0.8333, 0.2207], ["Ga", 0.0, 0.0, 0.2207], ["Ga", 0.1667, 0.3333, 0.2207], ["Ga", 0.3333, 0.6667, 0.2207], ["Ga", 0.3333, 0.1667, 0.2207], ["Ga", 0.5, 0.5, 0.2207], ["Ga", 0.6667, 0.8333, 0.2207], ["Ga", 0.5, 0.0, 0.2207], ["Ga", 0.6667, 0.3333, 0.2207], ["Ga", 0.8333, 0.6667, 0.2207], ["Ga", 0.8333, 0.1667, 0.2207], ["N", 0.1667, 0.6667, 0.2342], ["N", 0.3333, 1.0, 0.2342], ["N", 0.1667, 0.1667, 0.2342], ["N", 0.3333, 0.5, 0.2342], ["N", 0.5, 0.8333, 0.2342], ["N", 0.5, 0.3333, 0.2342], ["N", 0.6667, 0.6667, 0.2342], ["N", 0.8333, 1.0, 0.2342], ["N", 0.6667, 0.1667, 0.2342], ["N", 0.8333, 0.5, 0.2342], ["N", 0.0, 0.8333, 0.2342], ["N", 1.0, 0.3333, 0.2342], ["H", 0.3333, 1.0, 0.2559], ["H", 0.1667, 0.1667, 0.2559], ["H", 0.3333, 0.5, 0.2559], ["H", 0.5, 0.8333, 0.2559], ["H", 0.6667, 0.6667, 0.2559], ["H", 0.6667, 0.1667, 0.2559], ["H", 0.8333, 0.5, 0.2559], ["H", 0.0, 0.8333, 0.2559], ["H", 1.0, 0.3333, 0.2559], ["N", 0.693, 0.8573, 0.7191], ["O", 0.0617, 0.5233, 0.7465], ["O", 0.8896, 0.0896, 0.6752], ["O", 0.5431, 0.475, 0.8565], ["O", 0.1675, 0.6347, 0.8666], ["O", 0.8206, 0.0195, 0.855], ["Ta", 0.3406, 0.2313, 0.7836], ["O", 0.1676, 0.1928, 0.8033], ["O", 0.6934, 0.868, 0.6355], ["O", 0.3973, 0.2599, 0.6848], ["O", 0.3629, 0.1691, 0.9618], ["O", 0.9629, 0.9285, 0.7403], ["Ta", 0.5382, 0.3536, 0.9401], ["O", 0.6631, 0.5106, 0.685], ["O", 0.8519, 0.8555, 0.9112], ["Ca", 0.7989, 0.0555, 0.7593], ["Ta", 0.7266, 0.5008, 0.7715], ["O", 0.5071, 0.7895, 0.6783], ["Ca", 0.6307, 0.6785, 0.889], ["Ta", 0.2093, 0.185, 0.663], ["O", 0.6584, 0.0523, 0.6871], ["O", 0.708, 0.6201, 0.7422], ["O", 0.6316, 0.4766, 0.9114], ["Ta", 0.0263, 0.3284, 0.9392], ["O", 0.6526, 0.8521, 0.9627], ["Ta", 0.7153, 0.9079, 0.6743], ["O", 0.4499, 0.943, 0.6361], ["Ta", 0.8179, 0.7793, 0.7208], ["Ta", 0.5581, 0.3576, 0.6597], ["N", 0.0789, 0.4383, 0.8049], ["N", 0.492, 0.9935, 0.9588], ["O", 0.7953, 0.1385, 0.8055], ["N", 0.1627, 0.3317, 0.8586], ["Ta", 0.2522, 0.5287, 0.8761], ["O", 0.2263, 0.6075, 0.6846], ["Ta", 0.1071, 0.1241, 0.7241], ["O", 0.9981, 0.4687, 0.9601], ["O", 0.1584, 0.3186, 0.9616], ["Ta", 0.6974, 0.9347, 0.823], ["N", 0.5192, 0.914, 0.814], ["O", 0.9268, 0.6794, 0.7005], ["N", 0.2728, 0.1853, 0.7459], ["Ta", 0.1377, 0.4837, 0.6541], ["O", 0.8935, 0.2783, 0.8582], ["Ca", 0.6139, 0.3317, 0.8726], ["O", 0.1748, 0.8177, 0.6548], ["Ta", 0.337, 0.0147, 0.9353], ["O", 0.2453, 0.7539, 0.7806], ["Ta", 0.8162, 0.3008, 0.8231], ["O", 0.0505, 0.6961, 0.8192], ["Ta", 0.0127, 0.8929, 0.8909], ["O", 0.4133, 0.6311, 0.8976], ["N", 0.3902, 0.4238, 0.7979], ["O", 0.0044, 0.1992, 0.7394], ["Ta", 0.3426, 0.8098, 0.6638], ["O", 0.3609, 0.0703, 0.7937], ["O", 0.348, 0.5602, 0.8374], ["Ca", 0.9195, 0.7993, 0.8033], ["O", 0.9418, 0.7901, 0.8551], ["O", 0.7797, 0.8967, 0.7929], ["Ta", 0.0028, 0.6463, 0.8567], ["O", 0.648, 0.9109, 0.9134], ["O", 0.023, 0.7193, 0.8971], ["O", 0.2968, 0.6455, 0.6342], ["N", 0.6217, 0.4595, 0.6243], ["O", 0.4872, 0.4655, 0.9615], ["Ta", 0.4104, 0.9284, 0.7856], ["Ta", 0.4844, 0.8434, 0.9377], ["O", 0.7504, 0.3984, 0.7295], ["O", 0.8356, 0.8246, 0.6794], ["O", 0.176, 0.2797, 0.6956], ["O", 0.844, 0.4774, 0.8538], ["O", 0.0633, 0.0565, 0.8708], ["O", 0.9544, 0.3967, 0.6844], ["O", 0.3733, 0.8979, 0.6997], ["Ta", 0.0241, 0.8595, 0.6604], ["O", 0.9432, 0.9647, 0.962], ["Ca", 0.1983, 0.4677, 0.7254], ["O", 0.9035, 0.7185, 0.6349], ["Ca", 0.139, 0.6627, 0.9294], ["N", 0.1657, 0.3328, 0.6402], ["O", 0.6378, 0.2354, 0.8332], ["Ta", 0.979, 0.178, 0.8727], ["N", 0.1225, 0.0222, 0.6891], ["O", 0.8423, 0.152, 0.9613], ["O", 0.0112, 0.5044, 0.6322], ["O", 0.1842, 0.9866, 0.9121], ["Ca", 0.4859, 0.1859, 0.7255], ["Ta", 0.8123, 0.2122, 0.6697], ["O", 0.8352, 0.4204, 0.7906], ["O", 0.8154, 0.198, 0.6316], ["Ta", 0.0593, 0.5838, 0.7817], ["Ta", 0.4989, 0.8453, 0.7217], ["O", 0.353, 0.8652, 0.9143], ["O", 0.3927, 0.6772, 0.7366], ["N", 0.0735, 0.0161, 0.6356], ["N", 0.9386, 0.1548, 0.9133], ["O", 0.5426, 0.3272, 0.7682], ["O", 0.4724, 0.1877, 0.9143], ["N", 0.5266, 0.9835, 0.7514], ["O", 0.3486, 0.6862, 0.9595], ["N", 0.6933, 0.5842, 0.8025], ["Ta", 0.8181, 0.4818, 0.6959], ["Ta", 0.5338, 0.5609, 0.8244], ["O", 0.9299, 0.6537, 0.7695], ["O", 0.6268, 0.7506, 0.8411], ["O", 0.676, 0.3533, 0.9621], ["O", 0.3624, 0.2157, 0.6347], ["Ta", 0.2047, 0.3783, 0.8177], ["Ta", 0.8206, 0.9879, 0.9371], ["N", 0.1236, 0.4481, 0.9096], ["O", 0.1915, 0.8636, 0.9604], ["N", 0.6884, 0.302, 0.6702]]}, "definitions": "The barrier for holes is the channel's valence edge less the insulator's, and that for electrons is the insulator's conduction edge less the channel's. By our own rule, the glass's valence edge passes over one filled level for every 20 anions, which in oxides usually puts it 0.2 to 0.7 eV under the highest, and with nitrogen can put it further. Its conduction edge passes over up to as many empty levels that are spread over fewer than ten atoms.", "run_times": ["r²SCAN and HSE06 on the channel's crystal (4 atoms): 11 s on 16 vCPUs (Intel Xeon).", "melt, quench and vibrations of the glass with PET-MAD, 6 runs (105 atoms): 1,223 to 2,577 s each on 4 vCPUs (AMD EPYC, Intel Xeon).", "r²SCAN relaxation of the glass in the DFT code, 6 runs (105 atoms): 438 to 1,226 s each on 16 vCPUs (Intel Xeon).", "levels of the glass in the DFT code, once with HSE06 and twice with dielectric-dependent PBE0, 6 runs (105 atoms): 366 to 1,167 s each on 16 vCPUs (Intel Xeon).", "melt and quench of the insulator on the channel with PET-MAD, 10 runs (281 atoms): 784 to 1,726 s each on 16 vCPUs (AMD EPYC, Intel Xeon).", "r²SCAN relaxation of the stack in the DFT code, 10 runs (371 atoms): 532 to 1,180 s each on 16 vCPUs (Intel Xeon)."]}